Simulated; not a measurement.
{"material": "amorphous SiO₂/largely crystalline HfO₂ with an oxide layer of 75% La and 25% Hg", "family": "dipole layers between amorphous silica and largely crystalline hafnia", "design": {"dopant": "La", "codopant": "Hg", "share": 25}, "added_cations_1e14_per_cm2": {"Hg": 1.81, "La": 5.44}, "method": "Learned potentials made this structure. NEP89 quenched the two films, and PET-MAD relaxed them, and then, with every mass set to 25 u, melted the middle of the stack at 5000 K, held it at 3200 K for 4.5 ps, cooled it to 1400 K in 9 ps and then to 100 K, and relaxed it. r²SCAN at 500 eV (PAW, Γ point, dipole correction) then relaxed it for up to 12 steps, towards 0.12 eV/Å. Atoms tagged 0 stayed where the potentials put them, and those tagged 2 moved as one body. The undoped stacks' and crystalline oxides' values were calculated beforehand in the DFT code, with the same PAW files. A threshold shift is the vacuum step of a blank, which is the same stack with a layer of HfO₂, less this stack's.", "check_against_measurements": "This method missed its check: for six elements, differences between mean shifts were 0.32 V off, where 0.25 was allowed and predicting no change gives 0.44. That supports a large change's direction, and not its size. The other quantities are unchecked. No measured shift was compared for Hg.", "limits": "There is no silicon channel, gate metal or fixed charge, and the layer was put at the interface by hand. The potentials have no explicit long-range electrostatics. PET-MAD's energies favour large dipoles more than r²SCAN's do, so it probably exaggerates differences between layers. The slab's free faces can set its gap. The melt's height is fixed by an assumed volume for each oxide, which the added thickness mostly repeats.", "note": "This is one small glass. Its step scatters from glass to glass by 0.6 to 1.2 V, depending on the layer, so only the mean of many is a prediction. A state's shares are as the DFT code divides it among the atoms, and another division would give other shares.", "zero_of_the_shifts": "The blank only adds HfO₂ to HfO₂, which should shift nothing, yet its vacuum step lies 0.26 ± 0.05 V from that of the stack with no layer, for an unknown cause. So the zero of these shifts is unsure by about that much, and those from the blank were mostly more negative than the measured ones.", "threshold_shift_of_all_cells_V": {"mean": -0.756, "standard_error": 0.068, "cells": 102, "mean_from_the_stack_with_no_layer": -0.483}, "r2SCAN": {"vacuum_step_hafnia_less_silica_eV": -1.169, "slab_gap_eV": 2.34, "highest_filled_state_shares": {"O": 0.36, "Si": 0.02, "Hf": 0.0, "La": 0.04, "Hg": 0.58}, "lowest_empty_state_shares": {"O": 0.93, "Si": 0.0, "Hf": 0.05, "La": 0.02, "Hg": 0.0}, "threshold_shift_V": -0.458, "largest_force_left_eV_per_angstrom": 1.282, "dopants": {"Hg": {"effective_coordination_number": 4.8, "oxygen_bond_angstrom": 2.615, "share_of_its_oxygens_on_Si": 0.83, "share_of_its_oxygens_on_Hf": 0.25}, "La": {"effective_coordination_number": 4.75, "oxygen_bond_angstrom": 2.381, "share_of_its_oxygens_on_Si": 0.54, "share_of_its_oxygens_on_Hf": 0.58}}, "Si_O_Si_bridges": 39, "oxygens_on_one_Si": 18, "O_O_bonds": 1}, "structure_from_the_learned_potentials": {"cell_angstrom": [10.5, 10.5, 30.0], "elements": "O O O Si O Si Si Si O O O O O O Si O Si Si O O O O O O Si O Si O O Si Si Si O Si O O O Si Si O O O O O O O O Si O O O Si O Si O O O O O O Si O Si O Si O Si O Si O Si O O O O O O O Hf O O O O O O Hf Hf Hf O Hf O Hf O O Hf O O O O O O O O O O Hf O O Hf O O O O Hf O Hf Hf O O O O Hf O Hf O O Hf O O O Hf Hf O O Hf Hf Hf Hf O Hf Hf O O Hf O La Hg La La O O O La O La O O La Hg O O O O", "tags": "1010001111111110011110001100010101011111001110111010111000000010011100001121121121221222111112221212112112221122111122222121122111112122222122211111111111111111111", "positions_angstrom": [[5.818, 10.388, 9.691], [4.009, 0.845, 6.07], [8.698, 9.955, 15.041], [4.506, 9.771, 6.185], [3.148, 3.468, 6.537], [2.521, 4.906, 7.134], [3.26, 4.87, 10.087], [8.381, 2.991, 9.424], [4.708, 1.732, 11.068], [9.464, 3.277, 14.167], [9.422, 2.582, 16.773], [2.094, 7.644, 12.767], [2.85, 3.417, 10.591], [9.37, 0.295, 11.891], [3.338, 2.333, 11.746], [4.399, 2.02, 8.43], [7.486, 9.611, 6.376], [5.45, 1.521, 9.627], [5.135, 2.481, 15.336], [4.772, 5.292, 10.554], [3.704, 3.056, 13.158], [7.993, 0.663, 6.235], [10.472, 0.589, 6.619], [8.596, 8.468, 5.962], [6.548, 7.834, 13.057], [7.528, 9.023, 12.492], [9.773, 7.464, 6.518], [3.448, 8.718, 5.474], [9.188, 4.302, 8.647], [9.981, 9.038, 14.723], [3.411, 1.947, 7.132], [0.046, 6.525, 16.599], [0.634, 7.739, 5.628], [9.194, 3.784, 15.675], [2.069, 1.305, 7.791], [9.984, 8.564, 13.162], [3.893, 7.813, 10.888], [9.061, 9.252, 11.99], [4.26, 3.638, 14.605], [7.582, 4.174, 15.696], [2.666, 6.396, 6.426], [0.243, 10.16, 9.015], [9.302, 8.493, 10.554], [9.819, 7.738, 15.731], [2.088, 1.389, 11.999], [9.349, 5.873, 6.445], [5.292, 8.636, 13.634], [2.335, 7.419, 11.225], [1.349, 8.152, 10.177], [8.902, 1.745, 8.513], [6.741, 2.576, 9.497], [9.834, 4.478, 7.159], [2.193, 5.846, 10.798], [10.023, 1.865, 18.112], [8.846, 3.205, 10.939], [1.863, 9.152, 7.314], [10.144, 7.732, 8.095], [6.03, 9.548, 5.603], [9.42, 3.087, 6.353], [0.948, 4.583, 7.308], [9.185, 1.55, 6.913], [3.348, 5.159, 8.491], [5.161, 6.866, 10.585], [7.209, 9.273, 7.939], [2.166, 7.961, 6.199], [1.643, 5.748, 18.954], [10.489, 8.606, 9.448], [10.129, 5.068, 16.002], [1.078, 0.036, 7.675], [4.611, 9.432, 7.783], [5.838, 8.989, 8.737], [5.655, 7.423, 9.126], [5.828, 4.018, 20.808], [5.981, 9.577, 18.455], [1.74, 4.283, 24.474], [9.516, 0.314, 18.193], [3.274, 9.815, 18.419], [4.179, 0.774, 24.524], [1.416, 2.528, 20.272], [1.152, 1.94, 18.252], [1.775, 2.536, 22.517], [8.526, 5.121, 20.389], [1.739, 0.783, 24.47], [6.992, 7.778, 24.475], [6.562, 2.001, 19.15], [5.617, 4.277, 23.001], [0.369, 4.28, 22.998], [8.285, 6.026, 24.098], [0.611, 4.375, 20.909], [7.805, 3.152, 20.216], [5.254, 4.652, 17.042], [2.921, 5.89, 20.423], [5.838, 7.906, 20.905], [4.182, 4.276, 24.525], [5.616, 0.775, 23.002], [9.43, 0.779, 24.526], [4.185, 10.177, 15.626], [1.777, 9.528, 22.516], [7.004, 7.046, 17.175], [9.433, 4.278, 24.524], [6.645, 0.866, 16.618], [4.347, 6.851, 16.04], [9.748, 2.531, 22.708], [2.992, 1.189, 20.377], [0.883, 9.259, 19.11], [8.283, 9.526, 24.1], [9.753, 9.531, 22.711], [4.5, 2.526, 22.711], [9.718, 9.687, 20.224], [4.224, 6.006, 18.946], [7.027, 6.029, 22.515], [9.751, 6.028, 22.705], [2.982, 7.844, 20.711], [3.282, 5.571, 17.131], [8.21, 8.526, 19.53], [10.232, 6.01, 19.933], [8.282, 2.528, 24.101], [4.502, 9.525, 22.708], [7.028, 9.522, 22.517], [6.992, 4.28, 24.471], [1.741, 7.777, 24.468], [6.317, 2.902, 17.232], [1.778, 6.025, 22.512], [4.722, 0.24, 17.414], [9.855, 6.652, 18.057], [4.502, 6.026, 22.708], [0.366, 0.782, 23.001], [5.421, 0.688, 20.966], [0.573, 0.668, 20.917], [7.446, 4.096, 18.432], [2.423, 9.673, 20.29], [4.666, 2.386, 20.096], [9.433, 7.776, 24.521], [8.245, 0.45, 20.651], [0.369, 7.777, 22.996], [5.62, 7.775, 23.001], [3.033, 6.025, 24.097], [3.032, 2.528, 24.1], [4.182, 7.775, 24.525], [6.642, 9.677, 20.373], [3.033, 9.524, 24.099], [7.025, 2.526, 22.518], [6.989, 0.777, 24.471], [6.203, 5.943, 15.772], [3.11, 3.742, 20.279], [7.326, 4.134, 12.878], [1.377, 10.084, 17.141], [10.44, 2.12, 12.339], [6.311, 0.506, 14.281], [0.946, 9.704, 15.078], [4.427, 2.158, 18.044], [6.968, 2.121, 13.024], [3.111, 8.348, 14.697], [3.096, 4.257, 15.572], [7.964, 9.17, 17.201], [10.467, 7.751, 20.919], [9.672, 2.662, 19.493], [6.578, 6.21, 19.406], [10.324, 5.77, 12.593], [7.187, 6.817, 14.133], [5.318, 4.816, 14.144], [1.654, 6.748, 16.403], [6.31, 6.911, 11.707]]}, "structure_after_r2SCAN": {"cell_angstrom": [10.5, 10.5, 30.0], "elements": "O O O Si O Si Si Si O O O O O O Si O Si Si O O O O O O Si O Si O O Si Si Si O Si O O O Si Si O O O O O O O O Si O O O Si O Si O O O O O O Si O Si O Si O Si O Si O Si O O O O O O O Hf O O O O O O Hf Hf Hf O Hf O Hf O O Hf O O O O O O O O O O Hf O O Hf O O O O Hf O Hf Hf O O O O Hf O Hf O O Hf O O O Hf Hf O O Hf Hf Hf Hf O Hf Hf O O Hf O La Hg La La O O O La O La O O La Hg O O O O", "tags": "1010001111111110011110001100010101011111001110111010111000000010011100001121121121221222111112221212112112221122111122222121122111112122222122211111111111111111111", "positions_angstrom": [[5.816, 10.388, 9.699], [4.009, 0.845, 6.07], [8.725, 10.006, 14.893], [4.506, 9.771, 6.185], [3.148, 3.468, 6.537], [2.521, 4.906, 7.134], [3.266, 4.835, 10.067], [8.363, 2.995, 9.398], [4.712, 1.731, 11.076], [9.537, 3.394, 14.061], [9.624, 2.708, 16.66], [2.006, 7.592, 12.746], [2.831, 3.366, 10.498], [9.374, 0.313, 11.794], [3.336, 2.368, 11.708], [4.399, 2.02, 8.43], [7.486, 9.611, 6.376], [5.449, 1.522, 9.618], [5.104, 2.62, 15.134], [4.787, 5.247, 10.527], [3.697, 3.262, 13.02], [7.993, 0.663, 6.235], [10.472, 0.589, 6.619], [8.596, 8.468, 5.962], [6.629, 7.79, 12.966], [7.525, 9.032, 12.382], [9.773, 7.464, 6.518], [3.448, 8.718, 5.474], [9.188, 4.302, 8.647], [10.023, 9.105, 14.589], [3.411, 1.947, 7.132], [0.119, 6.63, 16.496], [0.634, 7.739, 5.628], [9.291, 3.872, 15.565], [2.069, 1.305, 7.791], [9.988, 8.571, 13.06], [3.909, 7.741, 10.951], [9.073, 9.274, 11.896], [4.244, 3.834, 14.452], [7.66, 4.218, 15.66], [2.666, 6.396, 6.426], [0.243, 10.16, 9.015], [9.299, 8.474, 10.497], [9.876, 7.838, 15.648], [2.135, 1.396, 12.074], [9.349, 5.873, 6.445], [5.349, 8.539, 13.552], [2.327, 7.378, 11.217], [1.375, 8.116, 10.14], [8.902, 1.745, 8.513], [6.728, 2.588, 9.484], [9.834, 4.478, 7.159], [2.216, 5.802, 10.802], [10.223, 1.999, 17.994], [8.829, 3.205, 10.91], [1.863, 9.152, 7.314], [10.144, 7.732, 8.095], [6.03, 9.548, 5.603], [9.42, 3.087, 6.353], [0.948, 4.583, 7.308], [9.185, 1.55, 6.913], [3.348, 5.159, 8.491], [5.177, 6.823, 10.565], [7.209, 9.273, 7.939], [2.166, 7.961, 6.199], [1.817, 5.907, 18.825], [10.514, 8.603, 9.427], [10.172, 5.196, 15.884], [1.078, 0.036, 7.675], [4.611, 9.432, 7.783], [5.838, 8.989, 8.737], [5.655, 7.423, 9.126], [6.045, 4.118, 20.672], [6.125, 9.796, 18.343], [1.949, 4.443, 24.325], [9.658, 0.465, 18.108], [3.389, 9.858, 18.272], [4.388, 0.934, 24.375], [1.611, 2.672, 20.114], [1.348, 2.081, 18.13], [1.984, 2.696, 22.368], [8.719, 5.09, 20.23], [1.948, 0.943, 24.321], [7.2, 7.937, 24.326], [6.92, 2.338, 18.894], [5.825, 4.437, 22.852], [0.577, 4.44, 22.849], [8.493, 6.186, 23.949], [0.828, 4.519, 20.769], [8.092, 3.037, 20.4], [5.338, 4.727, 16.92], [3.071, 6.074, 20.318], [6.019, 8.05, 20.754], [4.39, 4.436, 24.376], [5.825, 0.935, 22.853], [9.638, 0.939, 24.377], [4.288, 10.233, 15.432], [1.986, 9.688, 22.367], [7.11, 7.128, 17.127], [9.641, 4.438, 24.375], [6.68, 0.938, 16.361], [4.439, 6.991, 16.008], [9.956, 2.691, 22.559], [3.224, 1.327, 20.244], [1.026, 9.401, 18.982], [8.492, 9.686, 23.951], [9.962, 9.691, 22.562], [4.708, 2.686, 22.562], [9.888, 9.88, 20.113], [4.414, 6.115, 18.878], [7.235, 6.188, 22.366], [9.96, 6.188, 22.556], [3.161, 8.008, 20.583], [3.371, 5.705, 17.069], [8.36, 8.771, 19.425], [10.381, 6.106, 19.822], [8.49, 2.688, 23.952], [4.71, 9.685, 22.559], [7.236, 9.682, 22.368], [7.2, 4.44, 24.322], [1.95, 7.936, 24.319], [6.313, 2.925, 16.763], [1.986, 6.184, 22.363], [4.758, 0.27, 17.245], [9.95, 6.726, 17.969], [4.71, 6.186, 22.559], [0.574, 0.941, 22.852], [5.767, 0.979, 20.77], [0.783, 0.811, 20.767], [7.437, 3.721, 18.394], [2.61, 9.828, 20.14], [4.822, 2.575, 19.924], [9.642, 7.936, 24.372], [8.44, 0.771, 20.55], [0.577, 7.937, 22.847], [5.828, 7.935, 22.852], [3.241, 6.185, 23.948], [3.24, 2.687, 23.95], [4.39, 7.935, 24.376], [6.791, 9.808, 20.247], [3.241, 9.684, 23.95], [7.234, 2.686, 22.369], [7.197, 0.936, 24.322], [6.258, 6.088, 15.702], [3.289, 3.89, 20.098], [7.327, 4.196, 12.728], [1.312, 9.956, 16.989], [10.458, 2.132, 12.266], [6.262, 0.495, 14.01], [0.991, 9.777, 14.927], [4.653, 2.193, 17.911], [7.062, 2.163, 12.984], [3.152, 8.393, 14.545], [3.13, 4.424, 15.485], [8.056, 9.301, 17.069], [10.602, 7.894, 20.771], [9.882, 2.788, 19.387], [6.739, 6.279, 19.411], [10.237, 5.75, 12.261], [7.33, 6.847, 14.07], [5.344, 4.986, 14.057], [1.719, 6.853, 16.294], [6.372, 6.833, 11.651]]}, "run_times": ["melt and quench of 2 cells with the learned potential PET-MAD, 64 runs (163 atoms): 2,840 to 6,545 s each on 4 vCPUs (AMD EPYC, Intel Xeon).", "r²SCAN relaxation, 112 runs (163 atoms): 130 to 1,193 s each on 16 vCPUs (AMD EPYC, Intel Xeon).", "HSE06 single point, 4 runs (163 atoms): 837 to 1,008 s each on 16 vCPUs (Intel Xeon)."]}